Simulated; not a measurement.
{"formula": "Rb4PbU3S12", "space_group": "Im-3m", "property": "orbital make-up of the electronic states", "method": {"name": "r²SCAN+rVV10, with Löwdin's projections of the states", "program": "our DFT code", "known_error": "In our tests on 61 crystals, our DFT code and VASP agreed within 0.05 eV on a centre and 1 point on a share nine times in ten, but another choice of orbitals often changes a share by 10 to 60% of itself, and typically moves a centre by 0.1 eV, or by 0.3 for an early metal's d and 0.7 for a metal's p."}, "notes": ["Our DFT code projects the states on free atoms' orbitals, made orthogonal by Löwdin's method, and our own script averages over energy, so counts and shares are approximate.", "A shell's centre is the mean energy of the middle 80% of its filled states, over all its element's atoms, and its marks are the means around their 10% and 90% points. Its count includes its share of the bonds, so a formally empty shell has one too.", "Energies are from the valence-band top, and states are counted down to −12 eV, or −17 for Rb 4p, Pb 6s, Pb 6p, U 6d and S 3p. A shell may have gaps between its marks, so its centre is a mean and needn't be a level. Weight in a distant band can pull a mark far out, and the centre too.", "In reality the 5f states of U are much changed by spin–orbit coupling and by correlation, which are left out, so their figures are only a rough guide.", "The shares of the highest filled and the lowest empty state are means over any states that are degenerate with them. Those within 0.3 eV can differ, since a flatter band nearby can outweigh that state.", "The rest of the states lies in shells that aren't named, such as most elements' outer s, or in no orbital, as between the atoms. Most metals' empty p shells aren't projected on, so their neighbours' counts and shares take in part of that weight.", "The d shell of U is wide enough to take in part of the neighbours' states, so its weight in the filled states can be too high.", "These states are calculated without spin–orbit coupling, which would split Pb 6p and Rb 4p.", "The remaining notes are on the crystal's structure and ground state.", "The ground state's two gaps alone don't show whether spin–orbit coupling has inverted the bands.", "Without spin–orbit coupling, the gap in r²SCAN+rVV10 of a compound of Pb, Bi or Po can be far wider than the real one, as it is in PbTe and Bi₂Te₃.", "With spin–orbit coupling a gap in r²SCAN+rVV10 is usually too narrow, unless the bands are inverted, so it needn't be nearer the real one than the gap without."], "structure": {"cell": {"a": 10.413}, "sites": [["Rb", "8c", 0.25, 0.25, 0.25], ["Pb", "2a", 0, 0, 0], ["U", "6b", 0, 0.5, 0.5], ["S", "12d", 0.25, 0, 0.5], ["S", "12e", 0.2671, 0, 0]], "relaxed_in": "r²SCAN+rVV10", "starting_structure": "a calculated one from the Alexandria database"}, "values": {"filled_shells": {"Rb 4p": {"electrons_per_atom": 6.0, "centre_eV": -10.21, "lower_mark_eV": -10.3, "upper_mark_eV": -10.1}, "Pb 6s": {"electrons_per_atom": 1.8, "centre_eV": -6.86, "lower_mark_eV": -11.7, "upper_mark_eV": -0.5}, "Pb 6p": {"electrons_per_atom": 1.6, "centre_eV": null, "lower_mark_eV": null, "upper_mark_eV": -2.2}, "U 6d": {"electrons_per_atom": 3.0, "centre_eV": null, "lower_mark_eV": null, "upper_mark_eV": -2.0}, "U 5f": {"electrons_per_atom": 2.8, "centre_eV": -1.55, "lower_mark_eV": -2.5, "upper_mark_eV": -0.5}, "S 3p": {"electrons_per_atom": 4.4, "centre_eV": -2.03, "lower_mark_eV": -3.5, "upper_mark_eV": -0.7}}, "shares_within_0.3_eV_of_the_valence_band_top_percent": {"S 3p": 80, "U 5f": 15, "Pb 6s": 3, "U 6d": 1, "the rest": 2}, "shares_within_0.3_eV_of_the_conduction_band_bottom_percent": {"U 5f": 95, "S 3p": 3, "U 6d": 1, "the rest": 1}, "shares_of_the_highest_filled_state_percent": {"S 3p": 100}, "shares_of_the_lowest_empty_state_percent": {"U 5f": 98, "the rest": 2}}, "ground_state": {"method": "r²SCAN+rVV10", "program": "our DFT code", "energy_above_hull_meV_per_atom": 68, "magnetic_order": "none"}, "notes_on_the_results": {"notes": ["Part of Pb 6p lies far down, among the s bands, which pull its lower mark down to −11.9 eV, and can pull its centre too, which comes out at −5.08 eV, so neither is given as a value.", "Part of U 6d lies far down, among the s bands, which pull its lower mark down to −12.1 eV, and can pull its centre too, which comes out at −4.66 eV, so neither is given as a value.", "The highest energy at which Rb 4p holds most of the states is −10.09 eV, and the next band begins 2.25 eV above that."]}, "run_times": {"this_property": ["Our DFT code, r²SCAN+rVV10 single point with density of states (20 atoms, 4×4×4 k-mesh, 8×8×8 k-mesh for the density of states): 40 s on 16 vCPUs (Intel Xeon)."]}}